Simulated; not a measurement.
{"material": "amorphous SiO₂/largely crystalline HfO₂ with an oxide layer of Tb", "family": "dipole layers between amorphous silica and largely crystalline hafnia", "design": {"dopant": "Tb", "codopant": null, "share": 50}, "added_cations_1e14_per_cm2": {"Tb": 7.26}, "method": "Learned potentials made this structure. NEP89 quenched the two films, and PET-MAD relaxed them, and then, with every mass set to 25 u, melted the middle of the stack at 5000 K, held it at 3200 K for 4.5 ps, cooled it to 1400 K in 9 ps and then to 100 K, and relaxed it. r²SCAN in our DFT code at 500 eV (PAW, Γ point, dipole correction) then relaxed it for up to 12 steps, towards 0.12 eV/Å. Atoms tagged 0 stayed where the potentials put them, and those tagged 2 moved as one body. The undoped stacks' and crystalline oxides' values were calculated beforehand in our DFT code, with the same PAW files. A threshold shift is the vacuum step of a blank, which is the same stack with a layer of HfO₂, less this stack's. The learned potential is poor for open 4f shells, so it melted Y in place of Tb, and only the DFT relaxation tells the two apart. There Tb is trivalent, with its 4f electrons held in the core, so their levels are left out of the gap.", "check_against_measurements": "This method missed its check: for six elements, differences between mean shifts were 0.32 V off, where 0.25 was allowed and predicting no change gives 0.44. That supports a large change's direction, and not its size. The other quantities are unchecked. No measured shift was compared for Tb.", "limits": "There is no silicon channel, gate metal or fixed charge, and the layer was put at the interface by hand. The potentials have no explicit long-range electrostatics. PET-MAD's energies favour large dipoles more than r²SCAN's do, so it probably exaggerates differences between layers. The slab's free faces can set its gap. The melt's height is fixed by an assumed volume for each oxide, which the added thickness mostly repeats.", "note": "This is one small glass. Its step scatters from glass to glass by 0.6 to 1.2 V, depending on the layer, so only the mean of many is a prediction. A state's shares are as our DFT code divides it among the atoms, and another division would give other shares.", "caution": "Some of these results are doubtful; see the notes after them.", "zero_of_the_shifts": "The blank only adds HfO₂ to HfO₂, which should shift nothing, yet its vacuum step lies 0.26 ± 0.05 V from that of the stack with no layer, for an unknown cause. So the zero of these shifts is unsure by about that much, and those from the blank were mostly more negative than the measured ones.", "threshold_shift_of_all_cells_V": {"mean": -0.387, "standard_error": 0.08, "cells": 128, "mean_from_the_stack_with_no_layer": -0.123}, "r2SCAN": {"vacuum_step_hafnia_less_silica_eV": -1.627, "slab_gap_eV": 4.059, "highest_filled_state_shares": {"O": 0.95, "Si": 0.0, "Hf": 0.02, "Tb": 0.03}, "lowest_empty_state_shares": {"O": 0.4, "Si": 0.0, "Hf": 0.59, "Tb": 0.01}, "threshold_shift_V": -0.317, "largest_force_left_eV_per_angstrom": 0.444, "dopants": {"Tb": {"effective_coordination_number": 5.1, "oxygen_bond_angstrom": 2.266, "share_of_its_oxygens_on_Si": 0.43, "share_of_its_oxygens_on_Hf": 0.66}}, "Si_O_Si_bridges": 41, "oxygens_on_one_Si": 14, "O_O_bonds": 0}, "structure_from_the_learned_potentials": {"cell_angstrom": [10.5, 10.5, 29.0], "elements": "O O O O O Si Si O Si Si Si Si O O O O O O Si O O O Si O Si Si O Si Si O O O O O O Si O O O O Si O O O O Si Si Si O O O Si Si Si O O O O O O O Si O O O Si O O Si Si O O Hf Hf O Hf Hf O Hf O O O O O Hf O O O O Hf O O Hf Hf Hf Hf Hf O Hf O O Hf Hf O O O O O O O O Hf O O Hf O Hf O O O O O Hf O O Hf O O O O O Hf O O O O Hf O Hf O O O Hf O O O Tb Tb O Tb O Tb Tb O O O Tb Tb O Tb O O O O", "tags": "11100010101011010011110001001100010111001110101101010011110111000111000021212112221112111112212111112221211122222222222121111112212221112112122211111111111111111111", "positions_angstrom": [[7.592, 0.756, 9.788], [1.222, 7.959, 9.505], [9.816, 2.951, 13.572], [3.056, 2.138, 5.185], [9.836, 2.84, 7.477], [6.588, 8.017, 8.434], [9.097, 3.723, 12.341], [6.633, 6.939, 7.23], [2.774, 8.237, 9.189], [5.746, 5.693, 6.742], [5.672, 6.15, 14.654], [9.728, 3.36, 5.923], [9.43, 9.47, 10.351], [6.373, 5.508, 17.574], [7.892, 8.933, 8.28], [2.482, 0.31, 11.03], [4.562, 0.267, 6.352], [6.863, 2.815, 7.418], [9.307, 8.163, 11.348], [0.452, 1.085, 12.316], [8.151, 2.974, 11.253], [6.406, 7.355, 9.86], [1.737, 2.535, 6.018], [1.404, 1.349, 7.094], [3.181, 6.99, 6.598], [0.591, 6.484, 9.773], [0.522, 5.616, 8.427], [4.098, 9.515, 7.219], [0.182, 1.605, 13.857], [2.531, 8.795, 13.011], [2.936, 9.624, 8.37], [5.341, 8.984, 8.108], [10.031, 4.957, 6.048], [1.533, 1.853, 14.733], [1.696, 6.51, 6.196], [1.377, 1.502, 11.047], [3.557, 8.384, 10.624], [5.26, 6.414, 13.132], [3.284, 7.019, 8.232], [5.412, 4.876, 8.103], [3.153, 9.539, 11.769], [0.608, 1.627, 9.62], [7.891, 8.327, 12.137], [1.871, 3.975, 6.787], [10.34, 4.269, 11.47], [6.883, 3.196, 5.823], [1.428, 4.464, 11.723], [5.479, 0.618, 13.07], [3.531, 8.483, 6.096], [2.091, 2.965, 11.427], [0.426, 2.668, 5.062], [8.427, 5.141, 14.802], [5.512, 3.273, 8.218], [0.095, 1.511, 8.05], [9.655, 6.826, 10.456], [8.362, 4.903, 13.163], [1.694, 5.719, 10.723], [5.187, 4.619, 15.099], [6.562, 4.777, 5.693], [4.692, 9.968, 12.141], [9.612, 0.685, 14.625], [8.587, 10.133, 9.116], [9.449, 0.382, 7.952], [4.343, 6.039, 6.018], [8.344, 2.953, 5.215], [6.981, 2.008, 10.637], [5.844, 2.782, 9.74], [9.941, 5.642, 15.284], [0.892, 5.282, 6.888], [4.426, 1.811, 5.976], [4.299, 2.592, 7.399], [5.72, 2.302, 5.128], [7.263, 1.756, 23.507], [2.024, 1.994, 16.999], [2.01, 0.612, 23.927], [0.194, 3.617, 19.611], [3.762, 1.762, 23.507], [2.038, 4.13, 20.3], [4.965, 6.968, 17.623], [2.007, 5.866, 23.935], [0.26, 3.015, 21.928], [9.01, 8.305, 23.876], [3.041, 10.49, 16.972], [0.472, 8.857, 15.277], [3.851, 3.425, 19.422], [5.515, 0.612, 23.93], [5.635, 9.722, 20.334], [7.984, 9.65, 16.083], [1.735, 6.861, 20.442], [0.14, 0.05, 19.488], [6.59, 1.563, 16.418], [0.258, 5.541, 22.12], [3.758, 7.016, 23.505], [1.57, 8.964, 16.89], [9.011, 9.673, 22.398], [7.153, 5.287, 19.46], [10.392, 7.298, 19.882], [3.768, 5.517, 18.673], [0.844, 5.226, 16.726], [8.976, 4.475, 20.307], [9.008, 5.864, 23.938], [0.259, 1.758, 23.508], [5.512, 9.677, 22.402], [5.531, 4.374, 20.34], [5.51, 5.868, 23.934], [2.348, 1.917, 18.967], [8.377, 6.99, 19.442], [1.886, 10.0, 20.285], [7.263, 0.29, 22.11], [5.51, 3.054, 23.882], [9.011, 3.05, 23.89], [2.009, 9.679, 22.398], [2.007, 8.307, 23.87], [0.259, 8.267, 21.918], [7.261, 7.013, 23.507], [0.259, 0.294, 22.112], [9.01, 4.423, 22.415], [7.27, 3.013, 21.929], [5.506, 8.308, 23.876], [4.224, 2.986, 17.392], [3.761, 8.268, 21.918], [0.4, 3.237, 17.578], [6.182, 3.499, 16.747], [7.27, 3.357, 18.487], [2.245, 3.953, 16.046], [3.594, 6.891, 20.161], [3.482, 8.192, 18.599], [7.265, 8.262, 21.92], [3.759, 5.54, 22.122], [5.004, 1.769, 19.685], [3.764, 0.294, 22.114], [5.51, 4.428, 22.412], [2.012, 3.053, 23.882], [5.791, 6.991, 19.688], [0.381, 8.565, 18.45], [7.816, 0.102, 18.662], [0.258, 7.015, 23.504], [0.489, 0.43, 17.454], [7.176, 8.753, 19.474], [9.009, 0.607, 23.928], [9.218, 9.32, 20.31], [7.262, 5.54, 22.121], [2.007, 4.426, 22.411], [3.762, 3.016, 21.925], [4.964, 7.28, 15.622], [6.248, 1.492, 11.966], [8.738, 1.022, 16.781], [5.804, 7.917, 11.756], [6.04, 8.685, 17.758], [5.883, 10.073, 16.043], [10.284, 8.133, 12.654], [3.33, 3.431, 14.259], [7.137, 1.74, 19.96], [6.468, 10.124, 13.898], [1.88, 6.937, 16.288], [0.22, 5.62, 18.598], [8.808, 9.219, 14.204], [3.78, 0.001, 19.289], [7.939, 3.889, 15.68], [1.333, 7.319, 13.95], [1.979, 4.928, 13.178], [4.51, 1.522, 13.97], [9.743, 1.804, 19.686], [7.316, 6.366, 14.904]]}, "structure_after_r2SCAN": {"cell_angstrom": [10.5, 10.5, 29.0], "elements": "O O O O O Si Si O Si Si Si Si O O O O O O Si O O O Si O Si Si O Si Si O O O O O O Si O O O O Si O O O O Si Si Si O O O Si Si Si O O O O O O O Si O O O Si O O Si Si O O Hf Hf O Hf Hf O Hf O O O O O Hf O O O O Hf O O Hf Hf Hf Hf Hf O Hf O O Hf Hf O O O O O O O O Hf O O Hf O Hf O O O O O Hf O O Hf O O O O O Hf O O O O Hf O Hf O O O Hf O O O Tb Tb O Tb O Tb Tb O O O Tb Tb O Tb O O O O", "tags": "11100010101011010011110001001100010111001110101101010011110111000111000021212112221112111112212111112221211122222222222121111112212221112112122211111111111111111111", "positions_angstrom": [[7.511, 0.739, 9.733], [1.112, 7.989, 9.35], [9.526, 2.956, 13.492], [3.056, 2.138, 5.185], [9.836, 2.84, 7.477], [6.588, 8.017, 8.434], [8.775, 3.778, 12.296], [6.633, 6.939, 7.23], [2.686, 8.231, 9.148], [5.746, 5.693, 6.742], [4.935, 5.846, 14.251], [9.728, 3.36, 5.923], [9.356, 9.509, 10.369], [5.132, 5.166, 17.215], [7.892, 8.933, 8.28], [2.234, 0.384, 11.061], [4.562, 0.267, 6.352], [6.863, 2.815, 7.418], [9.302, 8.153, 11.3], [-0.027, 1.037, 12.097], [8.083, 3.006, 11.066], [6.379, 7.441, 9.893], [1.737, 2.535, 6.018], [1.404, 1.349, 7.094], [3.181, 6.99, 6.598], [0.474, 6.544, 9.71], [0.522, 5.616, 8.427], [4.098, 9.515, 7.219], [-0.31, 1.486, 13.634], [2.744, 9.052, 13.076], [2.936, 9.624, 8.37], [5.341, 8.984, 8.108], [10.031, 4.957, 6.048], [1.063, 1.499, 14.49], [1.696, 6.51, 6.196], [1.109, 1.529, 11.059], [3.31, 8.359, 10.641], [4.843, 6.296, 12.732], [3.284, 7.019, 8.232], [5.412, 4.876, 8.103], [3.092, 9.656, 11.66], [0.543, 1.766, 9.586], [7.923, 8.198, 12.183], [1.871, 3.975, 6.787], [10.005, 4.55, 11.602], [6.883, 3.196, 5.823], [1.098, 4.606, 11.773], [5.28, 0.573, 12.851], [3.531, 8.483, 6.096], [1.688, 3.011, 11.646], [0.426, 2.668, 5.062], [7.684, 4.97, 14.744], [5.512, 3.273, 8.218], [0.095, 1.511, 8.05], [9.507, 6.88, 10.287], [7.773, 4.723, 13.114], [1.508, 5.759, 10.722], [4.541, 4.271, 14.612], [6.562, 4.777, 5.693], [4.642, 10.167, 11.603], [9.068, 0.63, 14.379], [8.553, 10.144, 9.104], [9.449, 0.382, 7.952], [4.343, 6.039, 6.018], [8.344, 2.953, 5.215], [6.912, 1.969, 10.61], [5.741, 2.723, 9.739], [9.132, 5.55, 15.256], [0.892, 5.282, 6.888], [4.426, 1.811, 5.976], [4.299, 2.592, 7.399], [5.72, 2.302, 5.128], [6.083, 1.455, 23.102], [1.248, 1.738, 16.65], [0.83, 0.311, 23.522], [-0.918, 3.314, 19.162], [2.582, 1.462, 23.102], [0.871, 3.829, 19.93], [3.668, 6.576, 17.1], [0.827, 5.565, 23.53], [-0.92, 2.715, 21.523], [7.83, 8.004, 23.471], [2.188, 10.299, 16.8], [0.214, 8.643, 15.054], [2.752, 3.17, 19.102], [4.335, 0.311, 23.525], [4.453, 9.347, 19.965], [7.656, 9.572, 15.947], [0.627, 6.548, 20.107], [-0.979, -0.322, 19.093], [5.962, 1.395, 15.98], [-0.923, 5.24, 21.715], [2.578, 6.715, 23.099], [0.848, 8.739, 16.868], [7.83, 9.372, 21.993], [5.995, 5.002, 19.081], [9.286, 6.89, 19.491], [2.52, 5.19, 18.297], [0.154, 5.041, 16.46], [7.868, 4.163, 19.902], [7.828, 5.563, 23.532], [-0.921, 1.458, 23.102], [4.331, 9.376, 21.996], [4.364, 4.149, 19.966], [4.33, 5.567, 23.529], [1.354, 1.703, 18.652], [7.245, 6.664, 19.07], [0.757, 9.716, 19.9], [6.082, -0.01, 21.704], [4.329, 2.753, 23.476], [7.831, 2.75, 23.485], [0.829, 9.378, 21.993], [0.827, 8.006, 23.465], [-0.921, 7.966, 21.512], [6.08, 6.712, 23.102], [-0.921, -0.007, 21.707], [7.83, 4.122, 22.01], [6.089, 2.712, 21.523], [4.326, 8.007, 23.471], [3.301, 2.618, 16.979], [2.581, 7.967, 21.513], [-0.547, 2.922, 17.13], [5.283, 3.2, 16.362], [6.197, 3.093, 18.17], [1.406, 3.71, 15.726], [2.492, 6.631, 19.781], [2.376, 7.961, 18.238], [6.085, 7.962, 21.515], [2.579, 5.239, 21.716], [3.953, 1.564, 19.418], [2.583, -0.007, 21.709], [4.33, 4.127, 22.007], [0.832, 2.752, 23.477], [4.596, 6.658, 19.309], [-0.7, 8.226, 18.146], [6.255, -0.293, 18.133], [-0.922, 6.714, 23.099], [-0.348, 0.098, 17.178], [5.96, 8.369, 19.065], [7.829, 0.306, 23.523], [7.942, 9.148, 19.874], [6.082, 5.239, 21.715], [0.827, 4.125, 22.006], [2.582, 2.715, 21.52], [3.821, 6.748, 15.082], [6.374, 1.458, 12.045], [8.136, 1.256, 16.423], [5.731, 8.004, 11.796], [5.016, 8.073, 17.25], [5.548, 9.774, 15.938], [10.449, 8.073, 12.436], [2.691, 3.127, 13.957], [6.084, 1.368, 19.54], [5.959, 9.835, 13.679], [1.376, 6.676, 16.193], [-0.814, 5.273, 18.253], [8.711, 8.98, 14.209], [2.72, -0.18, 19.037], [7.245, 3.663, 15.584], [1.589, 7.383, 13.797], [1.692, 5.058, 13.197], [4.144, 1.473, 13.537], [8.567, 1.462, 18.984], [6.483, 6.11, 14.812]]}, "notes_on_the_results": {"known_limit": "Where our DFT code holds a lanthanide's 4f shell in the core, it uses pslibrary's PAW files with an added f projector. That projector was set by agreement with VASP, so a repeat in VASP isn't wholly independent. "}, "run_times": ["melt and quench of 2 cells with the learned potential PET-MAD, 64 runs (164 atoms): 2,140 to 5,360 s each on 4 vCPUs (AMD EPYC, Intel Xeon).", "r²SCAN relaxation in our DFT code, 128 runs (164 atoms): 125 to 1,209 s each on 16 vCPUs (AMD EPYC, Intel Xeon).", "HSE06 single point in our DFT code, 4 runs (164 atoms): 485 to 1,834 s each on 16 vCPUs (AMD EPYC, Intel Xeon)."]}